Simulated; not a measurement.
{"formula": "ZnZrN2", "space_group": "P3m1", "property": "quasiparticle band gap", "method": {"name": "G₀W₀ from r²SCAN with the DFT code's correction for the incomplete basis and the self-energy's off-diagonal terms, without phonons or spin–orbit coupling, but for the values that name the coupling", "program": "The DFT code, with the basis correction and the off-diagonal terms from", "known_error": "In our tests on 8 compounds of Zn, G₀W₀ from r²SCAN with the basis correction and the self-energy's diagonal alone missed 4 measured band gaps by 0.3 eV on average (by 11% in the median) and by 0.6 at worst, and was too wide in 3 and too narrow in 1. It lay from 0.13 eV below to 1.20 eV above the 4 measured optical gaps, which excitons can lower, and differed from them by 18% in the median. Spin–orbit coupling was included in those tests. This record also has the off-diagonal terms, which usually narrow the gaps of Zn's oxides. With them and with spin–orbit coupling, in 3 compounds of Zn, G₀W₀ from r²SCAN missed 3 measured band gaps by 0.2 eV on average (by 9% in the median) and by 0.3 at worst, and was too wide in 2 and too narrow in 1."}, "notes": ["For the gap with spin–orbit coupling, each band edge is moved as the coupling moves it in r²SCAN."], "values": {"band_gap_eV": 3.2, "gap_type": "indirect", "valence_top_at": "Γ", "conduction_bottom_at": "M", "least_direct_gap_eV": 3.89, "least_direct_gap_at": "L", "numerical_error_eV": 0.25, "quasiparticle_weight_at_valence_top": 0.77, "quasiparticle_weight_at_conduction_bottom": 0.79, "gap_between_the_same_states_in_r²SCAN_eV": 2.5, "gap_between_the_same_states_with_bare_exchange_eV": 10.3, "band_gap_with_spin_orbit_eV": 3.18, "least_direct_gap_with_spin_orbit_eV": 3.89}, "structure": {"cell": {"a": 3.279, "c": 5.274}, "sites": [["Zn", "1a", 0, 0, 0], ["Zr", "1b", "1/3", "2/3", 0.4479], ["N", "1a", 0, 0, 0.6332], ["N", "1c", "2/3", "1/3", 0.1898]], "relaxed_in": "r²SCAN", "starting_structure": "a calculated one from the Materials Project"}, "ground_state": {"method": "r²SCAN", "program": "dft", "energy_above_hull_meV_per_atom": 0, "band_gap_eV": 2.48, "magnetic_order": "none"}, "notes_on_the_results": {"notes": ["In r²SCAN the conduction-band bottom is at L, where G₀W₀'s band is too near its own bottom to tell which is lower.", "On 144 k-points, with the screening and the empty bands cut off at 100 eV, G₀W₀'s gap is an unconverged 3.01 eV between the two states that form the edges with the basis correction, but before the bands mix. Extrapolating the mesh, from 72 and 144 points, changes that by 0.00 eV. The DFT code's own correction for the incomplete basis, taken from two further runs on that finer mesh, one without it and one with it and with the program's own choice of bands and screening cutoff, changes it by +0.22 eV. The self-energy's off-diagonal terms, which let the bands mix, are from one more run on that mesh, and change the gap by −0.03 eV. The numerical error is about ±0.25 eV, mostly from the basis. The basis's share of that error isn't measured for this crystal, but is taken as 40% of the correction, and at least 0.25 eV. That of the mixing isn't estimated, and is left out.", "Where r²SCAN mixes Zn's filled 3d levels into the valence top, the off-diagonal terms can undo part of that and raise the top, though no second code has checked by how much.", "The weights Z, the gaps between the same states and any remark on the bands' order are for the states before they mix.", "The compact d levels of Zn converge very slowly with the basis in GW, so where they form a band edge, the gap rests on the DFT code's correction for that basis, and may be off by a few tenths of an eV. Its accuracy isn't established for Zn, where the error may be larger.", "Spin–orbit coupling changes r²SCAN's gap by under 0.02 eV.", "The quasiparticle equation is linearised, but for the off-diagonal terms' effect, which is the difference between its roots with and without them. The weights Z are from the runs without the basis correction.", "The DFT code gives the quasiparticle levels and their correction for the basis, and our own scripts extrapolate them in k-points and interpolate them onto a denser mesh of k-points."]}, "run_times": {"this_property": ["G₀W₀@r²SCAN quasiparticle energies with their ground state, 2 runs (4 atoms, 129 bands, 100 eV screening cutoff): 11 s (72 k-points) and 19 s (144 k-points) on 4 vCPUs (AMD EPYC).", "r²SCAN single point with band energies, 2 runs (4 atoms, 240 k-points): 4 s (bands at 1 k-point) and 6 s (bands at 25 k-points) on 4 vCPUs (AMD EPYC).", "G₀W₀@r²SCAN quasiparticle energies without the basis correction, with their ground state (4 atoms, 144 k-points, 129 bands, 100 eV screening cutoff): 27 s on 4 vCPUs (Intel Xeon).", "G₀W₀@r²SCAN quasiparticle energies with the basis correction, with their ground state (4 atoms, 144 k-points, 105 bands, 101 eV screening cutoff): 32 s on 4 vCPUs (Intel Xeon).", "G₀W₀@r²SCAN quasiparticle energies with the basis correction and off-diagonal terms, with their ground state (4 atoms, 144 k-points, 105 bands, 101 eV screening cutoff): 40 s on 4 vCPUs (Intel Xeon).", "r²SCAN+SOC single point with band energies (4 atoms, 240 k-points, with a search for the band edges over many further k-points): 11 s on 4 vCPUs (AMD EPYC).", "Together these used 10 vCPU-minutes."]}}